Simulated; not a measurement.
{"formula": "Sc3IrGa2Al3", "space_group": "P-62m", "property": "relaxed structure and formation energy", "method": {"name": "r²SCAN", "program": "dft", "known_error": "On alloys and other crystals with few anions or none in our tests, it missed measured formation enthalpies by 0.05 eV per atom and volumes by 1.5% on average. Its competing phases and elements may have used any of our builds. Put on one zero, their energies agreed within 0.13 meV per atom in nine of ten, but about one magnetic run in fifty ended in another state."}, "notes": ["A learned potential took the relaxation's first steps, and DFT finished it. No distortion of lower symmetry was looked for, except any that an order of spins or orbitals brings, so the crystal may be unstable against one.", "The values with spin–orbit coupling rest on a further run, with no atom moved. All the others leave it out.", "The hull is built from a list of measured and predicted phases of these elements, in the same method. Most of those were relaxed by a learned potential and then loosely by DFT, which in a few left the potential's cell as it was.", "In our tests the cohesive energies of 22 transition metals missed by 0.4 eV per atom on average, and a compound carries its elements' errors in proportion.", "The states at the Fermi level are averaged over about 0.1 eV.", "The formation energy is relative to hcp Sc (ferromagnetic in r²SCAN, unlike the real metal; the moments lower that metal by about 40 meV per Sc atom), fcc Ir, α-Ga and fcc Al.", "Our list of phases has no other structure of this formula, so none was compared."], "values": {"formation_energy_eV_per_atom": -0.875, "energy_above_hull_meV_per_atom": 0, "cohesive_energy_eV_per_atom": 4.84, "band_gap_eV": 0.0, "states_at_fermi_level_per_eV_per_atom": 0.32, "unenhanced_sommerfeld_coefficient_mJ_per_K2_per_mol_of_atoms": 0.76, "density_g_per_cm3": 5.75, "volume_Å3_per_atom": 17.56, "magnetic_order": "none", "formation_energy_with_spin_orbit_eV_per_atom": -0.873, "band_gap_with_spin_orbit_eV": 0.0, "states_at_fermi_level_with_spin_orbit_per_eV_per_atom": 0.32, "dimensions_of_bonding": 3, "is_polar": false, "nearest_neighbours_Å": {"Ir–Al": 2.59, "Ga–Al": 2.6, "Sc–Ir": 2.79}, "neighbours": {"Sc": "1 Ir at 2.79 Å, 4 Ga at 2.87 Å, 6 Al (2 at 3.08 and 4 at 3.18 Å) and 4 Sc at 3.46 Å", "Ir": "6 Al at 2.59 Å and 3 Sc at 2.79 Å", "Ga": "3 Al at 2.60 Å and 6 Sc at 2.87 Å", "Al": "2 Ir at 2.59 Å, 2 Ga at 2.60 Å, 2 Al at 2.73 Å and 6 Sc (2 at 3.08 and 4 at 3.18 Å)"}, "shortest_distances_of_other_pairs_Å": {"Ga–Ga": 3.84}, "lowest_mixture_of_other_formulas": [{"formula": "Sc2Ga2Al", "space_group": "P4/mbm", "share_of_atoms": 0.556, "formation_energy_eV_per_atom": -0.663, "structure_is_from": "Alexandria"}, {"formula": "Sc6Ir5Al7", "space_group": "P6_3/mcm", "share_of_atoms": 0.25, "formation_energy_eV_per_atom": -1.045, "structure_is_from": "OQMD"}, {"formula": "Sc2Ir3Al9", "space_group": "Cmcm", "share_of_atoms": 0.194, "formation_energy_eV_per_atom": -0.897, "structure_is_by_analogy": true}], "energy_above_that_mixture_meV_per_atom": -70}, "structure": {"cell": {"a": 6.656, "c": 4.118}, "sites": [["Sc", "3f", 0.4191, 0, 0], ["Ir", "1a", 0, 0, 0], ["Ga", "2d", "1/3", "2/3", 0.5], ["Al", "3g", 0.7635, 0, 0.5]], "relaxed_in": "r²SCAN", "before_relaxation": {"source": "a guess, made by putting other elements into another crystal's structure, and relaxing or resizing it with learned potentials", "space_group": "P-62m", "cell": {"a": 6.658, "c": 4.089}, "sites": [["Sc", "3f", 0.4216, 0, 0], ["Ir", "1a", 0, 0, 0], ["Ga", "2d", "1/3", "2/3", 0.5], ["Al", "3g", 0.7666, 0, 0.5]]}}, "notes_on_the_results": {"notes": ["The relaxed crystal is itself among the listed phases, one built by analogy with a form of Sc₃IrAl₃Si₂.", "No lower state came from starting with parallel spins."]}, "run_times": {"relaxation_and_ground_state": ["The learned potential PET-MAD, first guess at the structure, which DFT may not use (9 atoms): 16 s on 4 vCPUs (AMD EPYC).", "r²SCAN single point, 5 runs (9 atoms): from 9 s (243 k-points, light settings) to 19 s (243 k-points, spin-polarised, light settings) on 4 vCPUs (AMD EPYC), summing to 68 s.", "r²SCAN relaxation (9 atoms, 324 k-points, 5 steps): 15 s on 4 vCPUs (AMD EPYC).", "r²SCAN single point with band energies (9 atoms, 360 k-points, bands at 134 k-points): 20 s on 4 vCPUs (AMD EPYC).", "r²SCAN single point with density of states (9 atoms, 175 k-points, 1,400-point k-mesh for the density of states): 16 s on 4 vCPUs (AMD EPYC).", "r²SCAN+SOC single point with density of states (9 atoms, 175 k-points, 1,400-point k-mesh for the density of states): 18 s on 16 vCPUs (AMD EPYC).", "Together these used 14 vCPU-minutes."]}}